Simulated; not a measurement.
{"formula": "Cu2Au3Al", "space_group": "Cmmm", "property": "plasma frequency and Fermi velocity", "method": {"name": "r²SCAN", "program": "The DFT code and BoltzTraP2 26.3.1", "known_error": "In our tests on 28 metals, its plasma frequencies missed the measured ones by 13% in the median and were mostly too high, most of all in the magnets Fe and FeSn, at 1.7 and 2.6 times the measured."}, "notes": ["BoltzTraP2 interpolated the bands from 10256 irreducible k-points. The sums over the Fermi surface are at 300 K, without spin–orbit coupling. The plasma frequency is Drude's, unscreened. All electrons are taken to have one mean free path λ, which isn't calculated. Correlations that make electrons heavier are left out."], "structure": {"cell": {"a": 4.402, "b": 13.225, "c": 6.149}, "sites": [["Cu", "2a", 0, 0, 0], ["Cu", "2d", 0, 0, 0.5], ["Cu", "4i", 0, 0.3337, 0], ["Au", "4l", 0, 0.5, 0.2465], ["Au", "8n", 0, 0.1684, 0.2518], ["Al", "4j", 0, 0.3388, 0.5]], "relaxed_in": "r²SCAN", "starting_structure": "a calculated one from the Alexandria database"}, "values": {"plasma_frequency_eV": 7.61, "rms_fermi_velocity_1e5_m_per_s": 11.0, "resistivity_times_mean_free_path_1e-16_ohm_m2": 9.58, "lowest_plasma_frequency_eV": 7.43, "highest_plasma_frequency_eV": 7.71, "resistivity_times_mean_free_path_along_best_axis_1e-16_ohm_m2": 9.16, "resistivity_times_mean_free_path_along_worst_axis_1e-16_ohm_m2": 10.1}, "ground_state": {"method": "r²SCAN", "program": "dft", "energy_above_hull_meV_per_atom": 6, "magnetic_order": "none"}, "notes_on_the_results": {"notes": ["The plasma frequency is 7.71 eV along c, 7.69 along a and 7.43 along b, with a root mean square of 7.61. On their own k-mesh, these sums have 0.27 states per eV and atom at the Fermi level.", "The resistivity times λ is 9.16 × 10⁻¹⁶ Ω m² along a, 9.49 along c and 10.1 along b, with a harmonic mean of 9.58."]}, "run_times": {"this_property": ["r²SCAN single point with band energies, 27 runs (12 atoms, 270 k-points): from 12 s (bands at 88 k-points) to 30 s (bands at 855 k-points) on 16 vCPUs (AMD EPYC), summing to 11 min.", "BoltzTraP2, band interpolation and Boltzmann transport, 4 runs (12 atoms): from 19 s (7 bands, 88 irreducible k-points) to 31 s (8 bands, 1,296 irreducible k-points) on 4 vCPUs (AMD EPYC), summing to 94 s.", "BoltzTraP2, band interpolation and Boltzmann transport, 2 runs (12 atoms, 8 bands): 51 s (3,702 irreducible k-points) and 5.5 min (10,256 irreducible k-points) on 32 vCPUs (Intel Xeon).", "Together these used 6.4 vCPU-hours."]}}